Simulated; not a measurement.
{"formula": "Tl3Sn2TaSe6", "space_group": "C2/m", "property": "Bader charges", "method": {"name": "r²SCAN+rVV10, with Bader's analysis of the density", "program": "our DFT code", "known_error": "In our tests on over 100 crystals, our DFT code's and VASP's mean charges of an element differed by 0.01 e in the median, and by about 0.3 e at most, in perchlorates, where our DFT code's match a calculation with all the electrons."}, "notes": ["A Bader charge is not an oxidation state: in a salt it's usually smaller, and in an alloy it also counts how the atoms share the space.", "Our own script averages the atoms' charges, and gives any maximum of the density on a bond between two like atoms of a non-metal or metalloid to those atoms.", "The values leave out spin–orbit coupling.", "The remaining notes are on the crystal's structure and ground state.", "With spin–orbit coupling a gap in r²SCAN+rVV10 is usually too narrow, so it needn't be nearer the real one than the gap without."], "caution": "The crystal's structure or ground state is in some doubt; see the notes after the results.", "structure": {"cell": {"a": 7.188, "b": 12.333, "c": 7.729, "beta": 107.59}, "sites": [["Tl", "2a", 0, 0, 0], ["Tl", "4g", 0, 0.3276, 0], ["Sn", "4h", 0, 0.1663, 0.5], ["Ta", "2d", 0, 0.5, 0.5], ["Se", "4i", 0.2706, 0, 0.7078], ["Se", "8j", 0.216, 0.35, 0.6991]], "relaxed_in": "r²SCAN+rVV10", "starting_structure": "a calculated one from the Alexandria database"}, "values": {"mean_charges_e": {"Tl": 0.55, "Sn": 1.01, "Ta": 1.87, "Se": -0.92}, "mean_basin_volumes_Å3": {"Tl": 29.9, "Sn": 22.2, "Ta": 14.2, "Se": 29.7}}, "ground_state": {"method": "r²SCAN+rVV10", "program": "our DFT code", "energy_above_hull_meV_per_atom": 3, "magnetic_order": "none"}, "notes_on_the_results": {"notes": ["The remaining notes are on the crystal's structure and ground state.", "In r²SCAN+rVV10, a gap as narrow as this crystal's is often half the real one, or less."]}, "run_times": {"this_property": ["Our DFT code, r²SCAN+rVV10 single point with Bader charges (12 atoms, 135 k-points): 14 s on 16 vCPUs (Intel Xeon)."]}}